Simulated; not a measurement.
{"formula": "Cs3PdH5", "space_group": "P4/mbm", "property": "orbital make-up of the electronic states", "method": {"name": "r²SCAN, with Löwdin's projections of the states", "program": "our DFT code", "known_error": "In our tests on 61 crystals, our DFT code and VASP agreed within 0.05 eV on a centre and 1 point on a share nine times in ten, but another choice of orbitals often changes a share by 10 to 60% of itself, and typically moves a centre by 0.1 eV, or by 0.3 for an early metal's d and 0.7 for a metal's p."}, "notes": ["Our DFT code projects the states on free atoms' orbitals, made orthogonal by Löwdin's method, and our own script averages over energy, so counts and shares are approximate.", "A shell's centre is the mean energy of the middle 80% of its filled states, over all its element's atoms, and its marks are the means around their 10% and 90% points. Its count includes its share of the bonds, so a formally empty shell has one too.", "Energies are from the valence-band top, and states are counted down to −12 eV, or −17 for Cs 5p. A shell may have gaps between its marks, so its centre is a mean and needn't be a level. Weight in a distant band can pull a mark far out, and the centre too.", "The shares of the highest filled and the lowest empty state are means over any states that are degenerate with them. Those within 0.3 eV can differ, since a flatter band nearby can outweigh that state.", "The empty d shell of Cs isn't projected on, so the other atoms' shares take in part of that weight.", "These states are calculated without spin–orbit coupling, which would split Cs 5p.", "The remaining notes are on the crystal's structure and ground state.", "The gap in r²SCAN is typically 20 to 30% too narrow, by our tests."], "caution": "Some of these results are doubtful; see the notes after them.", "values": {"filled_shells": {"Cs 5p": {"electrons_per_atom": 6.0, "centre_eV": -8.59, "lower_mark_eV": -9.0, "upper_mark_eV": -8.2}, "Pd 4d": {"electrons_per_atom": 9.3, "centre_eV": -1.92, "lower_mark_eV": -4.7, "upper_mark_eV": -1.0}, "H 1s": {"electrons_per_atom": 1.4, "centre_eV": -2.14, "lower_mark_eV": -4.9, "upper_mark_eV": -0.7}}, "shares_within_0.3_eV_of_the_valence_band_top_percent": {"H 1s": 86, "the rest": 14}, "shares_within_0.3_eV_of_the_conduction_band_bottom_percent": {"H 1s": 17, "Pd 4d": 6, "the rest": 77}, "shares_of_the_highest_filled_state_percent": {"H 1s": 91, "the rest": 9}, "shares_of_the_lowest_empty_state_percent": {"H 1s": 11, "the rest": 89}}, "structure": {"cell": {"a": 8.14, "c": 6.316}, "sites": [["Cs", "2a", 0, 0, 0], ["Cs", "4h", 0.1838, 0.6838, 0.5], ["Pd", "2d", 0, 0.5, 0], ["H", "2b", 0, 0, 0.5], ["H", "8k", 0.3974, 0.8974, 0.1823]], "relaxed_in": "r²SCAN", "starting_structure": "a calculated one from the Materials Project"}, "ground_state": {"method": "r²SCAN", "program": "our DFT code", "energy_above_hull_meV_per_atom": 0, "magnetic_order": "none"}, "notes_on_the_results": {"notes": ["The highest energy at which Cs 5p holds most of the states is −8.05 eV, and the next band begins 3.05 eV above that.", "The rest of the states lies in shells that aren't named, such as most elements' outer s, or in no orbital, as between the atoms. At the conduction-band bottom it is so large that the named shells are a poor description. Most metals' empty p shells aren't projected on, so their neighbours' counts and shares take in part of that weight."]}, "run_times": {"this_property": ["Our DFT code, r²SCAN single point with density of states (18 atoms, 36 k-points, 441-point k-mesh for the density of states): 13 s on 16 vCPUs (AMD EPYC)."]}}